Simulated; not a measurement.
{"formula": "Cs2Np2PuSe6", "space_group": "C2/m", "property": "a calculation that gave no result", "of": {"calculation": "a calculation of field gradients", "settings": {"element": "Cs", "spin_orbit": false}}, "method": {"name": "a calculation of field gradients, for the crystal as relaxed in r²SCAN+rVV10", "program": "dft"}, "notes": ["The remaining notes are on the crystal's structure and ground state.", "A partly filled 5f shell has several states in r²SCAN, and a calculation can end in one that is up to 0.1 eV per atom above the lowest, with another gap and another ranking of the magnetic orders.", "The ground state's moments on neptunium and plutonium are the spins alone, without the orbital moments that spin–orbit coupling brings. The real moments on neptunium and plutonium, and their order, may be quite different, or they may vanish.", "r²SCAN puts the filled 5f levels of neptunium and plutonium too high and the empty ones too low, so the real gap may be much wider than r²SCAN's.", "With spin–orbit coupling a gap in r²SCAN+rVV10 is usually too narrow, so it needn't be nearer the real one than the gap without.", "r²SCAN+rVV10 can choose the wrong magnetic order, or give one to a crystal that really has none."], "caution": "The crystal's structure or ground state is in some doubt; see the notes after the results.", "structure": {"cell": {"a": 7.343, "b": 12.579, "c": 8.817, "beta": 105.74}, "sites": [["Cs", "4g", 0, 0.1667, 0], ["Np", "4h", 0, 0.3332, 0.5], ["Pu", "2c", 0, 0, 0.5], ["Se", "4i", 0.2704, 0, 0.3153], ["Se", "8j", 0.2279, 0.1658, 0.6856]], "relaxed_in": "r²SCAN+rVV10", "starting_structure": "a calculated one from the Alexandria database"}, "notes_on_the_results": {"notes": ["The electrons settled in another state when they were calculated again.", "The remaining notes are on the crystal's structure and ground state.", "The magnetic order is undecided, since the runs disagree on how the lowest states rank."]}, "run_times": {"this_calculation": ["r²SCAN+rVV10 single point with electric field gradients, 3 runs (11 atoms, 240 k-points, spin-polarised): 4.3 to 22 min each on 16 vCPUs (Intel Xeon), summing to 40 min."], "relaxation_and_ground_state": ["The learned potential PET-OMat, first guess at the structure, which DFT may not use (11 atoms): 8 s on 4 vCPUs (AMD EPYC).", "r²SCAN+rVV10 single point (11 atoms, 30 k-points, spin-polarised): 7.3 min on 4 vCPUs (Intel Xeon).", "r²SCAN+rVV10 single point, 17 runs (spin-polarised): from 65 s (11 atoms, 48 k-points, light settings) to 29 min (22 atoms, 54 k-points) on 16 vCPUs (Intel Xeon), summing to 3.5 h.", "r²SCAN+rVV10 single point (22 atoms, 135 k-points, spin-polarised): 9.0 min on 32 vCPUs (AMD EPYC).", "r²SCAN+rVV10 relaxation, with its SCF unconverged, 4 runs (spin-polarised): from 3.0 min (11 atoms, 48 k-points) to 18 min (22 atoms, 120 k-points) on 16 vCPUs (Intel Xeon), summing to 33 min.", "r²SCAN+rVV10 relaxation, 3 runs (spin-polarised): from 8.4 min (22 atoms, 54 k-points, 4 steps) to 16 min (11 atoms, 48 k-points, 8 steps) on 16 vCPUs (Intel Xeon), summing to 33 min.", "r²SCAN+rVV10 relaxation, 5 runs (spin-polarised): from 17 min (11 atoms, 240 k-points, 2 steps) to 62 min (22 atoms, 120 k-points, 5 steps) on 32 vCPUs (Intel Xeon), summing to 3.0 h.", "r²SCAN+rVV10 single point, with its SCF unconverged, 2 runs (22 atoms, 32 k-points, spin-polarised, light settings): 6.3 to 13 min each on 16 vCPUs (Intel Xeon).", "r²SCAN+rVV10 single point with band energies, 6 runs (11 atoms, spin-polarised): from 99 s (30 k-points, bands at 18 k-points) to 25 min (240 k-points, bands at 105 k-points) on 16 vCPUs (Intel Xeon), summing to 93 min.", "r²SCAN+rVV10 single point with band energies (11 atoms, 240 k-points, bands at 105 k-points, spin-polarised): 9.5 min on 32 vCPUs (Intel Xeon).", "r²SCAN+rVV10+SOC single point with band energies (11 atoms, 30 k-points, bands at 18 k-points): 11 min on 16 vCPUs (Intel Xeon).", "Together these used 211 vCPU-hours."]}}